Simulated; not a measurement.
{"formula": "CaSe2", "space_group": "I4/mcm", "property": "electric field gradients and quadrupole couplings", "method": {"name": "r²SCAN", "program": "dft", "known_error": "In our tests on 74 crystals, 83 quadrupole couplings of various elements lay typically 10% from the measured ones, and within 25% four times in five, though small ones can be far off."}, "notes": ["The gradients are for atoms at rest. Vzz is the tensor's principal value of largest size. A coupling is the size of eQVzz/h, for the isotope's tabulated quadrupole moment Q (Stone, IAEA, INDC(NDS)-0833, 2021)."], "values": {"sites": {"Ca": {"Vzz_1e21_V_per_m2": 0.077, "asymmetry": 0.0, "Vzz_axis": "along c", "isotope": "43Ca", "quadrupole_coupling_size_MHz": 0.076, "highest_NQR_line_MHz": 0.016}, "Se": {"Vzz_1e21_V_per_m2": 55.7, "asymmetry": 0.08}}}, "structure": {"cell": {"a": 6.264, "c": 7.517}, "sites": [["Ca", "4a", 0, 0, 0.25], ["Se", "8h", 0.1355, 0.6355, 0]], "relaxed_in": "r²SCAN", "starting_structure": "a calculated one from the Alexandria database"}, "ground_state": {"method": "r²SCAN", "program": "dft", "energy_above_hull_meV_per_atom": 59, "magnetic_order": "none"}, "notes_on_the_results": {"notes": ["The remaining notes are on the crystal's structure and ground state.", "At its size, the gap in r²SCAN is typically 20 to 40% too narrow, by our tests, and can be under half the real one."]}, "run_times": {"this_property": ["r²SCAN single point with electric field gradients (6 atoms, 7×7×7 k-mesh): 7 s on 4 vCPUs (AMD EPYC)."]}}